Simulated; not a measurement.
{"formula": "CaLaAg2", "space_group": "P4/mmm", "property": "relaxed structure and formation energy", "method": {"name": "r²SCAN", "program": "dft", "known_error": "On alloys and other crystals with few anions or none in our tests, it missed measured formation enthalpies by 0.05 eV per atom and volumes by 1.5% on average. Its competing phases and elements may have used any of our builds. Put on one zero, their energies agreed within 0.13 meV per atom in nine of ten, but about one magnetic run in fifty ended in another state."}, "notes": ["A learned potential took the relaxation's first steps, and DFT finished it. No distortion of lower symmetry was looked for, except any that an order of spins or orbitals brings, so the crystal may be unstable against one.", "The hull is built from a list of measured and predicted phases of these elements, in the same method. Most of those were relaxed by a learned potential and then loosely by DFT, which in a few left the potential's cell as it was.", "In our tests the cohesive energies of 22 transition metals missed by 0.4 eV per atom on average, and a compound carries its elements' errors in proportion.", "The states at the Fermi level are averaged over about 0.1 eV.", "The formation energy is relative to fcc Ca, double hcp La and fcc Ag."], "structure": {"cell": {"a": 3.731, "c": 7.599}, "sites": [["Ca", "1a", 0, 0, 0], ["La", "1b", 0, 0, 0.5], ["Ag", "2h", 0.5, 0.5, 0.246]], "relaxed_in": "r²SCAN", "before_relaxation": {"source": "a calculated one from the Open Quantum Materials Database", "space_group": "P4/mmm", "cell": {"a": 3.872, "c": 7.932}, "sites": [["Ca", "1a", 0, 0, 0], ["La", "1b", 0, 0, 0.5], ["Ag", "2h", 0.5, 0.5, 0.2459]]}}, "values": {"formation_energy_eV_per_atom": -0.276, "energy_above_hull_meV_per_atom": 26, "cohesive_energy_eV_per_atom": 3.21, "band_gap_eV": 0.0, "states_at_fermi_level_per_eV_per_atom": 0.69, "unenhanced_sommerfeld_coefficient_mJ_per_K2_per_mol_of_atoms": 1.62, "density_g_per_cm3": 6.2, "volume_Å3_per_atom": 26.44, "magnetic_order": "none", "dimensions_of_bonding": 3, "is_polar": false, "nearest_neighbours_Å": {"Ca–Ag": 3.23, "La–Ag": 3.27}, "neighbours": {"Ca": "8 Ag at 3.23 Å, 4 Ca at 3.73 Å and 2 La at 3.80 Å", "La": "8 Ag at 3.27 Å, 4 La at 3.73 Å and 2 Ca at 3.80 Å", "Ag": "4 Ca at 3.23 Å, 4 La at 3.27 Å and 5 Ag (4 at 3.73 and 1 at 3.74 Å)"}, "lowest_mixture_of_other_formulas": [{"formula": "CaAg", "space_group": "Pnma", "share_of_atoms": 0.5, "formation_energy_eV_per_atom": -0.308, "structure_is_by_analogy": true}, {"formula": "LaAg", "space_group": "Pnma", "share_of_atoms": 0.5, "formation_energy_eV_per_atom": -0.268, "structure_is_by_analogy": true}], "energy_above_that_mixture_meV_per_atom": 12}, "notes_on_the_results": {"notes": ["The crystal lies 26 meV per atom above another structure of this formula, one from the Materials Project in space group Fm-3m. That structure has a formation energy of −0.302 eV per atom and 26.4 Å³ per atom, and is listed with 4 atoms in its primitive cell. On its own mesh of k-points, that structure's gap is zero in r²SCAN.", "The CaAg in the mixture lies 2 meV per atom below a measured form, which is in space group Cmcm (COD 1509163).", "No lower state came from starting with parallel or opposed spins."]}, "run_times": {"relaxation_and_ground_state": ["The learned potential PET-MAD, first guess at the structure, which DFT may not use (4 atoms): 13 s on 4 vCPUs (AMD EPYC).", "r²SCAN single point, 12 runs: from 6 s (4 atoms, 384 k-points, light settings) to 39 s (8 atoms, 192 k-points, spin-polarised, light settings) on 4 vCPUs (Intel Xeon), summing to 2.6 min.", "r²SCAN relaxation (4 atoms, 384 k-points, 5 steps): 15 s on 4 vCPUs (Intel Xeon).", "r²SCAN relaxation (4 atoms, 1,944 k-points, 5 steps): 10 s on 16 vCPUs (Intel Xeon).", "r²SCAN single point with band energies (4 atoms, 432 k-points, bands at 205 k-points): 18 s on 4 vCPUs (Intel Xeon).", "Together these used 16 vCPU-minutes."]}}